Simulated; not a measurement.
{"formula": "CuZn3InS5", "space_group": "P1", "property": "point defect", "of": {"defect": "Sn on In's site", "site": ["In", "1a", 0.9978, 0.5984, 0.1997]}, "method": {"name": "r²SCAN supercell at one k-point, searched from several starting structures in PBEsol, corrected for its size, and set against HSE06's band edges", "program": "VASP 6.6.1, with our DFT code for the band edges and the permittivity, and pydefect 0.10.1 for the correction"}, "notes": ["Charges from +1 to −1 were calculated, in a supercell of 80 atoms whose images lie 12.0 Å apart. There, at one mean-value k-point, away from Γ, VASP relaxed twelve defect structures with PBEsol, and then, with r²SCAN, the best at each charge that the defect held. A relaxation stops, often at its first step in the second functional, once it is predicted to gain under 4 meV more in the first or 8 meV in the second, and that gain is counted. One that runs out of steps may have up to 50 meV left. The size correction (after Kumagai and Oba) uses a static permittivity of 8.9 to 9.6 by axis. Of two sites it is on the one that is lowest at a charge of +1, by 0.12 eV in PBEsol. Its other charges were started only there, and on another site its levels may differ.", "The remaining notes are on the crystal's structure and ground state.", "r²SCAN puts Cu's and Ag's filled d levels too high, so such a compound's gap is typically 0.6 to 1.1 eV too narrow, and can close."], "caution": "Some of these results are doubtful; see the notes after them.", "values": {"host_band_gap_eV": 2.18, "stable_charges": [1, 0, -1], "transition_levels": [{"charges": "+1/0", "above_valence_band_eV": 1.43, "below_conduction_band_eV": 0.74}, {"charges": "0/-1", "above_valence_band_eV": 1.52, "below_conduction_band_eV": 0.66}], "formation_energy_with_fermi_level_at_valence_band_top_eV": {"+1": -0.53, "0": 0.91, "-1": 2.43}, "formation_energy_with_fermi_level_in_mid_gap_eV": 0.56, "growth_for_these_energies": {"favours_the_defect": "most", "chemical_potentials_from_elements_at_0_K_eV": {"Sn": -0.36, "In": -1.11}, "in_equilibrium_with": ["the phases into which the crystal would decompose, in its place", "solid CuInS₂ from the Materials Project", "solid SnS from the Materials Project", "solid Cu₃SnS₄ from Alexandria"]}, "unpaired_electrons": {"+1": 0, "0": 1, "-1": 0}, "capture_of_a_carrier": {"charge_before": 0, "captures": "hole", "zero_phonon_line_eV": 1.43, "relaxation_energy_eV": 0.56, "mean_phonon_energy_meV": 29, "huang_rhys_factor": 19.3, "classical_barrier_to_nonradiative_capture_eV": 0.34, "emission_peak_if_radiative_eV": 0.88, "emission_width_at_300_K_eV": 0.42}}, "structure": {"cell": {"a": 6.321, "b": 6.658, "c": 10.172, "alpha": 109.11, "beta": 90.02, "gamma": 89.97}, "sites": [["Cu", "1a", 0, 0, 0], ["Cu", "1a", 0.4993, 0.8712, 0.3973], ["Zn", "1a", 0.0033, 0.2028, 0.4015], ["Zn", "1a", 0.4972, 0.265, 0.2067], ["Zn", "1a", 0.496, 0.4629, 0.5892], ["Zn", "1a", 0.4987, 0.6697, 0.0017], ["Zn", "1a", 0.9903, 0.4022, 0.7944], ["Zn", "1a", 0.9972, 0.7995, 0.598], ["In", "1a", 0.499, 0.0616, 0.7994], ["In", "1a", 0.9978, 0.5984, 0.1997], ["S", "1a", 0.3627, 0.9988, 0.0099], ["S", "1a", 0.3657, 0.4143, 0.7971], ["S", "1a", 0.3674, 0.7907, 0.5868], ["S", "1a", 0.3694, 0.1957, 0.3999], ["S", "1a", 0.3907, 0.6001, 0.2006], ["S", "1a", 0.8624, 0.88, 0.4077], ["S", "1a", 0.8675, 0.2478, 0.1984], ["S", "1a", 0.8677, 0.6714, 0.9895], ["S", "1a", 0.8672, 0.4698, 0.5974], ["S", "1a", 0.8913, 0.0678, 0.8014]], "relaxed_in": "r²SCAN", "starting_structure": "a calculated one from the Materials Project"}, "ground_state": {"method": "r²SCAN", "program": "our DFT code", "energy_above_hull_meV_per_atom": 11, "magnetic_order": "none"}, "notes_on_the_results": {"notes": ["Aligned by the mean electrostatic potential, HSE06's valence-band top lies 0.68 eV below r²SCAN's, and its conduction-band bottom 0.17 eV above r²SCAN's, whose gap is 1.33 eV with the supercell's settings. Unless it is said below, a deep level stays put while those edges move, so its depth changes by that edge's shift.", "At a charge of +1, it has 4 S at 2.44 Å, where In had 4 S at 2.48 Å. At a charge of 0, with one unpaired electron and 83% of the atoms' spin on one Sn and four S, it has 4 S at 2.59 to 2.63 Å, where In had 4 S at 2.48 Å. At a charge of −1, it has 4 S at 2.64 to 3.03 Å, where In had 4 S at 2.48 Å, and lies 0.3 Å off the site, and one S atom has moved 0.8 Å away from the defect's site.", "These energies put the crystal 11 meV per atom above its competing phases of other formulas, which is within the functional's error, so it is taken as level with them, which narrows the chemical potentials' range or fixes them.", "At a charge of 0 the defect can capture a hole from the valence-band top, which frees 1.43 eV. The atoms then move, by 2.4 amu^½ Å in mass-weighted distance, and give 0.56 eV to phonons, so the emission peaks at 0.88 eV. Of that relaxation, 0.06 eV is the correction for the cell's size, mostly for the ions' polarisation beyond it. The motion and its forces are only those within the cell. By the forces that set off that motion, the phonons' mean energy is 29 meV, and so the Huang–Rhys factor is 19. That makes the band 0.30 eV wide at half its height in the cold, and 0.42 eV at 300 K. The two states' parabolas cross 0.34 eV up, which is the classical barrier to capture without light. Any error in HSE06's gap passes into these energies. Stiff modes rule the phonons' mean energy, so the Huang–Rhys factor is a lower bound. In our tests in GaN, this method's emission peaks were 0.15 to 0.9 eV too low.", "These further numbers aren't settled. At a charge of 0 the search for a trapped electron found one that is bound by 0.92 eV, but only 24% of it lies on its leading atom. The distortion that traps the electron costs 0.50 eV, so that its light would peak at 0.76 eV.", "With the Fermi level less than 0.53 eV above the valence-band top its energy is below zero, so it would form until it had pushed the Fermi level back.", "The charge 0 is stable by only 0.04 eV, which is within this method's error, so it may not be stable at all. Only the nearest neighbours are listed, so longer bonds may be left out."], "on_the_method": {"known_error": "Twenty donors' levels were 0.15 eV from measured ones on average, but the seven deeper than 0.1 eV were 0.4 off and the worst 1.4; formation energies were 0.5 eV off for Schottky and Frenkel pairs, nearly all in halides, and a like calculation of neutral oxygen vacancies was 0.8 eV off."}}, "run_times": {"this_property": ["Our DFT code, r²SCAN single point (20 atoms, 24 k-points): 15 s on 4 vCPUs (AMD EPYC 9R45).", "Our DFT code, HSE06 single point (20 atoms, 36 k-points): 3.3 min on 32 vCPUs (AMD EPYC).", "Our DFT code, r²SCAN single point with band energies (20 atoms, 75 k-points, bands at 4 k-points): 21 s on 16 vCPUs (AMD EPYC).", "Our DFT code, r²SCAN DFPT Γ-point phonons, permittivity and Born charges with their ground state (20 atoms, 60 k-points, further k-points of its own for the field's response): 7.4 min on 16 vCPUs (AMD EPYC).", "pydefect, finite-size charge corrections, 18 runs: 1 to 4 s each on 4 vCPUs, summing to 36 s.", "Its runs, timed or not, include those on the perfect crystal, and any on an element, but not those behind its hull of competing phases."]}}